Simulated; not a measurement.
{"formula": "RbLiZnSe2", "space_group": "I-4m2", "property": "spin–orbit splittings at the band edges", "method": {"name": "r²SCAN with spin–orbit coupling", "program": "dft", "known_error": "In our tests on 11 semiconductors with no atom heavier than tellurium, r²SCAN's split-off energies were typically 5% under the measured ones (in Carrier and Wei, arXiv:cond-mat/0403409), while its gaps are usually too narrow, and its spin splittings have had only one test against measurement (Sakano et al., arXiv:1205.3005)."}, "notes": ["The bands, and so the gap, were made self-consistent with spin–orbit coupling, with no atom moved.", "The remaining notes are on the crystal's structure and ground state.", "The gap in r²SCAN is typically 20 to 30% too narrow, by our tests."], "structure": {"cell": {"a": 4.15, "c": 14.156}, "sites": [["Rb", "2a", 0, 0, 0], ["Li", "2c", 0, 0.5, 0.25], ["Zn", "2d", 0, 0.5, 0.75], ["Se", "4e", 0, 0, 0.3508]], "relaxed_in": "r²SCAN", "starting_structure": "a calculated one from the Open Quantum Materials Database"}, "values": {"r²SCAN_gap_without_the_coupling_eV": 2.46, "r²SCAN_gap_with_the_coupling_eV": 2.34, "valence_top_at": "Γ", "conduction_bottom_at": "Γ", "valence_split_off_energy_eV": 0.37, "valence_spin_splitting_meV": 0, "valence_spin_splitting_coefficient_α_eV_Å": "under 0.05", "conduction_spin_splitting_meV": 0, "conduction_spin_splitting_coefficient_α_eV_Å": 0.06}, "ground_state": {"method": "r²SCAN", "program": "dft", "energy_above_hull_meV_per_atom": 0, "magnetic_order": "none"}, "notes_on_the_results": {"notes": ["Without the coupling, the valence edge at Γ has three levels within 42 meV. With it, the second pair of levels there lies 28 meV lower than the first, and the third 381 meV lower. That fits one threefold level which the crystal field has split, with a split-off energy of 366 meV, though the levels' orbitals weren't examined.", "Without the coupling, the conduction edge isn't a threefold level that lies clear of the other bands, so it gets no split-off energy.", "Spins at the valence edge: the band's two branches lie within 1 meV of each other. Near Γ they have no splitting that is linear in k, or one with a coefficient under 0.05 eV Å. The fit gives about 0.040, which is too small to be resolved here.", "Spins at the conduction edge: the band's two branches lie within 1 meV of each other. Near Γ they part by 2αk, with a linear coefficient α of 0.06 eV Å across [0 0 1] and next to nothing along it. The spins turn the opposite way to k as k goes round the point, in Dresselhaus's pattern. Their component along any one axis makes up at most 50% of their squared length, with each direction of k weighted by its splitting squared. Rashba's pattern makes up 0% of the spins' squared length, with the same weights."]}, "run_times": {"this_property": ["r²SCAN+SOC single point with band energies (5 atoms, 72 k-points, with a search for the band edges over many further k-points): 11 s on 16 vCPUs (AMD EPYC)."]}}